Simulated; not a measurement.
{"formula": "Sr6YRh(BO3)6", "space_group": "R-3", "property": "Bader charges", "method": {"name": "r²SCAN, with Bader's analysis of the density", "program": "our DFT code", "known_error": "In our tests on over 100 crystals, our DFT code's and VASP's mean charges of an element differed by 0.01 e in the median, and by about 0.3 e at most, in perchlorates, where our DFT code's match a calculation with all the electrons."}, "notes": ["Sites are numbered by element in the order of the structure's list, and are given only where an element's atoms differ by 0.05 e or more.", "A Bader charge is not an oxidation state: in a salt it's usually smaller, and in an alloy it also counts how the atoms share the space.", "Our own script averages the atoms' charges, and gives any maximum of the density on a bond between two like atoms of a non-metal or metalloid to those atoms.", "The remaining notes are on the crystal's structure and ground state.", "In our tests on compounds of Rh, Ir, Pd, Pt or Au with oxygen or a halogen, the gap in r²SCAN was typically 30 to 50% narrower than HSE06's, which may itself be too wide."], "values": {"mean_charges_e": {"Sr": 1.66, "Y": 2.29, "Rh": 1.39, "B": 2.39, "O": -1.55}, "charges_of_unlike_sites_e": {"O1": -1.61, "O2": -1.59, "O3": -1.46}, "mean_basin_volumes_Å3": {"Sr": 16.2, "Y": 12.3, "Rh": 12.2, "B": 1.5, "O": 14.6}}, "structure": {"cell": {"a": 12.231, "c": 9.115}, "sites": [["Sr", "18f", 0.0427, 0.4708, 0.3034], ["Y", "3a", 0, 0, 0], ["Rh", "3b", 0, 0, 0.5], ["B", "18f", 0.0562, 0.1928, 0.2408], ["O", "18f", 0.0071, 0.2631, 0.1873], ["O", "18f", 0.0322, 0.8726, 0.1534], ["O", "18f", 0.0419, 0.1631, 0.3895]], "relaxed_in": "r²SCAN", "starting_structure": "a calculated one from the Materials Cloud three-dimensional crystals database, as copied in the data set Massive Atomic Diversity"}, "ground_state": {"method": "r²SCAN", "program": "our DFT code", "energy_above_hull_meV_per_atom": 0, "magnetic_order": "none"}, "run_times": {"this_property": ["Our DFT code, r²SCAN single point with Bader charges (32 atoms, 100 k-points): 15 s on 16 vCPUs (AMD EPYC)."]}}